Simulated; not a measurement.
{"material": "amorphous SiO₂/largely crystalline HfO₂ with an oxide layer of 75% Yb and 25% Be", "family": "dipole layers between amorphous silica and largely crystalline hafnia", "design": {"dopant": "Be", "codopant": "Yb", "share": 75}, "added_cations_1e14_per_cm2": {"Be": 1.81, "Yb": 5.44}, "method": "Learned potentials made this structure. NEP89 quenched the two films, and PET-MAD relaxed them, and then, with every mass set to 25 u, melted the middle of the stack at 5000 K, held it at 3200 K for 4.5 ps, cooled it to 1400 K in 9 ps and then to 100 K, and relaxed it. r²SCAN in VASP at 420 eV (PAW, Γ point, dipole correction) then relaxed it for up to 12 steps, towards 0.12 eV/Å. Atoms tagged 0 stayed where the potentials put them, and those tagged 2 moved as one body. A threshold shift is the vacuum step of a blank, which is the same stack with a layer of HfO₂, less this stack's. The learned potential is poor for open 4f shells, so it melted Lu in place of Yb, and only the DFT relaxation tells the two apart. There Yb is trivalent, with its 4f electrons held in the core, so their levels are left out of the gap. Our DFT code has no PAW file of Eu, Gd or Yb with 4f in the core, so VASP calculated these cells. The undoped ones are our DFT code's.", "check_against_measurements": "This method missed its check: for six elements, differences between mean shifts were 0.32 V off, where 0.25 was allowed and predicting no change gives 0.44. That supports a large change's direction, and not its size. The other quantities are unchecked. No measured shift was compared for Be. No measured shift was compared for Yb.", "limits": "There is no silicon channel, gate metal or fixed charge, and the layer was put at the interface by hand. The potentials have no explicit long-range electrostatics. PET-MAD's energies favour large dipoles more than r²SCAN's do, so it probably exaggerates differences between layers. The slab's free faces can set its gap. The melt's height is fixed by an assumed volume for each oxide, which the added thickness mostly repeats.", "note": "This is one small glass. Its step scatters from glass to glass by 0.6 to 1.2 V, depending on the layer, so only the mean of many is a prediction. A state's shares are of its weight inside VASP's PAW spheres, and another division would give other shares.", "zero_of_the_shifts": "The blank only adds HfO₂ to HfO₂, which should shift nothing, yet its vacuum step lies 0.26 ± 0.05 V from that of the stack with no layer, for an unknown cause. So the zero of these shifts is unsure by about that much, and those from the blank were mostly more negative than the measured ones.", "threshold_shift_of_all_cells_V": {"mean": -0.31, "standard_error": 0.082, "cells": 125, "mean_from_the_stack_with_no_layer": -0.051}, "r2SCAN": {"vacuum_step_hafnia_less_silica_eV": -1.322, "slab_gap_eV": 4.249, "highest_filled_state_shares": {"O": 0.91, "Si": 0.0, "Hf": 0.09, "Yb": 0.01, "Be": 0.0}, "lowest_empty_state_shares": {"O": 0.14, "Si": 0.0, "Hf": 0.86, "Yb": 0.0, "Be": 0.0}, "threshold_shift_V": -0.1, "largest_force_left_eV_per_angstrom": 0.171, "dopants": {"Be": {"effective_coordination_number": 3.34, "oxygen_bond_angstrom": 1.556, "share_of_its_oxygens_on_Si": 0.57, "share_of_its_oxygens_on_Hf": 0.29}, "Yb": {"effective_coordination_number": 4.62, "oxygen_bond_angstrom": 2.173, "share_of_its_oxygens_on_Si": 0.62, "share_of_its_oxygens_on_Hf": 0.42}}, "Si_O_Si_bridges": 40, "oxygens_on_one_Si": 16, "O_O_bonds": 0}, "structure_from_the_learned_potentials": {"cell_angstrom": [10.5, 10.5, 29.0], "elements": "O O Si O O O O O O Si Si O Si Si Si O O O Si O O O Si O O O Si Si O O Si O O O Si O Si O O Si O O O O O Si O Si O Si Si O O Si Si Si O O O O O Si O O O O Si Si O O O O Hf Hf O Hf O O Hf O Hf O O Hf Hf O Hf O Hf O O O O O O Hf O O O O O Hf O Hf O O Hf Hf O O Hf O O O O O O O O O Hf O O O O Hf O O Hf Hf Hf O O Hf O Hf Hf O O O O O Hf O O Yb Yb Yb O O Be O O Yb O O O O O O Yb Be Yb", "tags": "1000010001111101010001000001111010010001110111011001110010010001001010101112121211112221212222111111221111212121222121221211221211112222222211221111111111111111111", "positions_angstrom": [[5.191, 4.259, 10.428], [2.27, 1.735, 8.676], [4.449, 5.534, 6.478], [8.019, 7.15, 5.486], [8.524, 3.012, 6.71], [0.363, 4.744, 10.799], [5.318, 6.712, 5.738], [0.569, 9.319, 8.926], [6.514, 10.289, 7.976], [2.956, 0.785, 9.819], [2.66, 6.014, 12.834], [5.888, 8.631, 10.082], [1.116, 1.744, 11.855], [4.624, 10.382, 13.752], [6.81, 8.898, 8.794], [9.049, 5.844, 13.264], [5.598, 1.404, 6.113], [8.337, 9.043, 9.41], [6.651, 0.181, 6.378], [6.735, 7.722, 7.684], [9.37, 0.597, 8.13], [5.345, 9.934, 12.362], [8.494, 4.187, 7.823], [1.124, 5.967, 8.601], [9.398, 8.479, 7.177], [2.342, 7.92, 7.455], [1.857, 1.486, 7.088], [9.7, 3.62, 10.455], [4.21, 1.38, 10.568], [3.15, 5.876, 16.037], [8.19, 4.527, 12.837], [7.057, 4.287, 8.523], [4.162, 5.427, 13.047], [2.818, 5.676, 6.384], [5.484, 4.293, 8.868], [5.091, 5.35, 17.533], [4.62, 2.615, 6.611], [8.17, 0.663, 5.941], [8.886, 5.684, 7.407], [5.154, 8.541, 11.532], [9.898, 3.997, 15.862], [5.892, 7.404, 12.492], [1.88, 10.378, 6.856], [3.612, 8.189, 11.393], [10.3, 2.247, 11.034], [1.136, 6.144, 10.239], [4.791, 5.529, 8.074], [4.658, 5.286, 15.973], [3.013, 10.146, 13.694], [1.972, 9.331, 8.09], [1.638, 6.504, 7.135], [8.41, 4.149, 11.24], [2.241, 2.943, 11.71], [5.628, 6.099, 13.369], [9.27, 1.555, 6.806], [6.573, 7.714, 6.064], [0.66, 7.481, 10.909], [0.367, 1.914, 6.529], [4.869, 4.063, 5.879], [8.382, 3.177, 13.654], [4.868, 2.918, 8.212], [9.285, 6.987, 6.524], [3.149, 9.836, 9.082], [6.591, 4.88, 12.976], [9.59, 3.572, 8.851], [6.321, 9.27, 5.591], [4.885, 2.178, 15.341], [9.541, 9.507, 8.433], [1.778, 0.479, 11.012], [3.066, 2.214, 6.291], [2.457, 5.641, 11.187], [0.346, 6.641, 6.133], [5.173, 4.48, 19.393], [8.366, 4.483, 19.386], [8.429, 0.745, 17.999], [3.212, 0.678, 21.977], [6.702, 0.464, 19.882], [8.461, 9.769, 21.498], [4.993, 9.322, 19.382], [6.71, 7.364, 23.511], [10.445, 1.529, 18.093], [4.86, 1.625, 13.753], [10.163, 5.719, 19.853], [6.62, 1.738, 18.236], [10.211, 5.925, 21.988], [3.207, 4.551, 23.462], [8.464, 3.26, 23.084], [1.561, 0.176, 17.716], [4.962, 8.512, 23.082], [6.733, 8.468, 19.388], [1.462, 7.041, 21.696], [4.96, 1.796, 21.691], [4.962, 7.043, 21.693], [3.209, 9.801, 23.445], [1.633, 4.827, 13.371], [8.382, 9.578, 19.302], [0.195, 9.177, 13.778], [1.797, 2.705, 18.355], [10.269, 1.219, 16.086], [10.364, 0.421, 19.783], [10.21, 7.363, 23.511], [3.211, 5.924, 21.988], [3.19, 0.348, 19.811], [1.216, 4.38, 19.365], [4.678, 8.045, 17.591], [7.978, 3.305, 17.396], [6.71, 5.928, 21.985], [3.309, 1.343, 18.004], [10.215, 2.111, 23.505], [5.124, 0.212, 17.897], [8.461, 8.515, 23.083], [8.685, 5.663, 17.738], [8.466, 4.52, 21.505], [1.465, 1.795, 21.686], [1.457, 9.767, 21.498], [6.794, 3.179, 19.661], [6.714, 9.807, 23.454], [3.198, 8.223, 19.674], [4.967, 9.768, 21.499], [10.216, 4.553, 23.462], [1.487, 9.41, 19.393], [3.211, 2.108, 23.511], [6.315, 1.84, 16.038], [1.493, 8.039, 17.791], [4.957, 4.517, 21.506], [4.961, 3.26, 23.086], [6.716, 5.684, 19.877], [6.712, 4.554, 23.456], [3.123, 6.889, 18.041], [9.474, 7.623, 14.175], [10.044, 7.171, 17.927], [3.215, 5.398, 19.633], [8.46, 7.044, 21.694], [10.213, 0.676, 21.978], [6.711, 2.114, 23.507], [1.462, 8.511, 23.083], [6.711, 0.678, 21.979], [3.214, 7.361, 23.514], [10.211, 9.805, 23.453], [8.463, 1.795, 21.691], [10.357, 6.939, 15.802], [4.671, 2.768, 18.423], [1.464, 3.26, 23.084], [1.462, 4.516, 21.503], [0.784, 1.422, 13.357], [1.25, 0.172, 14.929], [6.435, 8.544, 16.3], [8.549, 2.273, 15.469], [10.004, 3.207, 19.234], [3.502, 1.578, 15.976], [8.859, 4.462, 16.837], [10.155, 8.427, 19.551], [5.333, 9.789, 15.046], [1.064, 5.236, 15.51], [5.605, 6.314, 15.034], [2.167, 7.311, 13.558], [8.554, 8.496, 17.524], [7.836, 8.265, 14.784], [1.218, 5.516, 17.747], [4.736, 3.814, 15.292], [4.444, 2.978, 11.817], [1.55, 4.32, 11.863], [1.796, 8.905, 12.158]]}, "structure_after_r2SCAN": {"cell_angstrom": [10.5, 10.5, 29.0], "elements": "O O Si O O O O O O Si Si O Si Si Si O O O Si O O O Si O O O Si Si O O Si O O O Si O Si O O Si O O O O O Si O Si O Si Si O O Si Si Si O O O O O Si O O O O Si Si O O O O Hf Hf O Hf O O Hf O Hf O O Hf Hf O Hf O Hf O O O O O O Hf O O O O O Hf O Hf O O Hf Hf O O Hf O O O O O O O O O Hf O O O O Hf O O Hf Hf Hf O O Hf O Hf Hf O O O O O Hf O O Yb Yb Yb O O Be O O Yb O O O O O O Yb Be Yb", "tags": "1000010001111101010001000001111010010001110111011001110010010001001010101112121211112221212222111111221111212121222121221211221211112222222211221111111111111111111", "positions_angstrom": [[5.222, 4.251, 10.432], [2.27, 1.735, 8.676], [4.449, 5.534, 6.478], [8.019, 7.15, 5.486], [8.524, 3.012, 6.71], [0.441, 4.721, 10.779], [5.318, 6.712, 5.738], [0.569, 9.319, 8.926], [6.514, 10.289, 7.976], [2.983, 0.789, 9.802], [2.78, 6.068, 12.694], [5.821, 8.604, 10.007], [1.195, 1.76, 11.819], [4.732, 10.328, 13.684], [6.81, 8.898, 8.794], [9.307, 5.757, 13.168], [5.598, 1.404, 6.113], [8.333, 9.047, 9.416], [6.651, 0.181, 6.378], [6.735, 7.722, 7.684], [9.37, 0.597, 8.13], [5.385, 9.919, 12.253], [8.494, 4.187, 7.823], [1.124, 5.967, 8.601], [9.398, 8.479, 7.177], [2.342, 7.92, 7.455], [1.857, 1.486, 7.088], [9.76, 3.617, 10.437], [4.269, 1.347, 10.52], [3.193, 5.876, 15.808], [8.324, 4.525, 12.761], [7.057, 4.287, 8.523], [4.305, 5.584, 12.938], [2.818, 5.676, 6.384], [5.484, 4.293, 8.868], [5.134, 5.365, 17.321], [4.62, 2.615, 6.611], [8.17, 0.663, 5.941], [8.886, 5.684, 7.407], [5.205, 8.496, 11.494], [9.936, 4.003, 15.672], [6.112, 7.437, 12.369], [1.88, 10.378, 6.856], [3.675, 8.02, 11.537], [10.348, 2.241, 11.034], [1.145, 6.152, 10.223], [4.791, 5.529, 8.074], [4.702, 5.306, 15.769], [3.126, 10.054, 13.668], [1.972, 9.331, 8.09], [1.638, 6.504, 7.135], [8.46, 4.191, 11.158], [2.334, 2.914, 11.522], [5.79, 6.169, 13.271], [9.27, 1.555, 6.806], [6.573, 7.714, 6.064], [0.662, 7.485, 10.905], [0.367, 1.914, 6.529], [4.869, 4.063, 5.879], [8.457, 3.119, 13.488], [4.868, 2.918, 8.212], [9.285, 6.987, 6.524], [3.149, 9.836, 9.082], [6.761, 4.948, 12.969], [9.59, 3.572, 8.851], [6.321, 9.27, 5.591], [4.922, 2.212, 15.18], [9.541, 9.507, 8.433], [1.824, 0.46, 11.002], [3.066, 2.214, 6.291], [2.527, 5.668, 11.062], [0.346, 6.641, 6.133], [5.191, 4.473, 19.144], [8.373, 4.486, 19.096], [8.457, 0.793, 17.762], [3.23, 0.626, 21.684], [6.726, 0.409, 19.614], [8.48, 9.718, 21.205], [5.011, 9.306, 19.08], [6.728, 7.313, 23.219], [10.504, 1.56, 17.888], [4.938, 1.567, 13.638], [10.179, 5.709, 19.577], [6.632, 1.736, 18.03], [10.229, 5.874, 21.695], [3.226, 4.5, 23.169], [8.483, 3.209, 22.792], [1.615, 0.188, 17.442], [4.981, 8.461, 22.79], [6.771, 8.485, 18.885], [1.481, 6.99, 21.403], [4.978, 1.744, 21.399], [4.98, 6.992, 21.401], [3.228, 9.75, 23.152], [1.905, 4.736, 13.229], [8.436, 9.59, 18.994], [0.29, 9.267, 13.694], [1.826, 2.707, 18.161], [10.317, 1.256, 15.922], [10.394, 0.398, 19.515], [10.228, 7.312, 23.218], [3.23, 5.873, 21.696], [3.186, 0.326, 19.56], [1.232, 4.397, 19.096], [4.661, 8.063, 17.331], [7.98, 3.367, 17.186], [6.729, 5.876, 21.692], [3.335, 1.362, 17.802], [10.234, 2.059, 23.212], [5.098, 0.263, 17.693], [8.48, 8.464, 22.79], [8.693, 5.713, 17.469], [8.485, 4.468, 21.212], [1.484, 1.744, 21.393], [1.475, 9.715, 21.205], [6.811, 3.173, 19.421], [6.732, 9.756, 23.162], [3.215, 8.214, 19.414], [4.985, 9.716, 21.206], [10.234, 4.502, 23.17], [1.515, 9.396, 19.119], [3.23, 2.056, 23.219], [6.336, 1.87, 15.885], [1.531, 8.06, 17.524], [4.975, 4.466, 21.213], [4.979, 3.209, 22.794], [6.74, 5.672, 19.604], [6.73, 4.502, 23.164], [3.134, 6.9, 17.792], [9.629, 7.617, 13.944], [10.108, 7.167, 17.667], [3.232, 5.398, 19.379], [8.478, 6.992, 21.401], [10.232, 0.624, 21.686], [6.73, 2.062, 23.215], [1.48, 8.459, 22.79], [6.73, 0.627, 21.687], [3.232, 7.31, 23.221], [10.229, 9.754, 23.16], [8.481, 1.743, 21.399], [10.423, 6.952, 15.592], [4.684, 2.788, 18.183], [1.482, 3.208, 22.791], [1.48, 4.464, 21.21], [0.99, 1.495, 13.348], [1.386, 0.196, 14.916], [6.58, 8.357, 16.138], [8.587, 2.275, 15.322], [10.025, 3.23, 18.965], [3.521, 1.628, 15.785], [8.878, 4.506, 16.588], [10.189, 8.424, 19.282], [5.531, 9.72, 14.918], [1.094, 5.24, 15.23], [5.703, 6.369, 14.936], [1.998, 7.216, 13.466], [8.689, 8.554, 17.223], [7.934, 8.073, 14.553], [1.258, 5.532, 17.485], [4.805, 3.844, 15.057], [4.512, 2.921, 11.776], [1.718, 4.301, 11.734], [1.833, 8.916, 12.142]]}, "run_times": ["melt and quench of 2 cells with the learned potential PET-MAD, 64 runs (163 atoms): 3,358 to 9,322 s each on 4 vCPUs (AMD EPYC).", "r²SCAN relaxation in VASP, 128 runs (163 atoms): 1,114 to 22,033 s each on 16 vCPUs (AMD EPYC, Intel Xeon).", "HSE06 single point in VASP, 4 runs (163 atoms): 1,211 to 2,397 s each on 16 vCPUs (AMD EPYC, Intel Xeon)."]}